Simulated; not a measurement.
{"formula": "Sc2Mo3O12", "space_group": "Pbcn", "property": "dielectric response", "method": {"name": "r²SCAN perturbation theory, at 0 K", "program": "dft", "known_error": "In our tests against measurements, in r²SCAN, electronic permittivities under 5, in transition metals' compounds, were typically 10% off (4 crystals), and static ones under 20 were 4% off (85, mostly measured at room temperature)."}, "notes": ["The indices and the reflectance, at normal incidence, hold well below the gap and above the vibrations, and the polarisability is by Clausius and Mossotti's relation. A single permittivity is a mean over directions, and the single index and the reflectance follow from the mean electronic permittivity. The principal indices are listed lowest first, and the birefringence is their spread.", "Tensors have x along a and y in the plane of a and b, and a Born tensor is that of the atom at its site's listed position, with a row for each direction of the field. An element's sites are numbered in the structure's order.", "The listed frequencies are harmonic, at Γ and transverse, with each degenerate set given once. Stability away from Γ wasn't calculated.", "The remaining notes are on the crystal's structure and ground state.", "In a wide-gap oxide of Ti, V, Nb, Ta, Mo or W, the gap in r²SCAN is typically 0 to 15% below the measured edge of absorption, by our tests."], "caution": "Some of these results are doubtful; see the notes after them.", "values": {"static_permittivity": 8.86, "electronic_permittivity": 3.18, "ionic_permittivity": 5.68, "refractive_index": 1.78, "principal_refractive_indices": [1.766, 1.788, 1.797], "birefringence": 0.031, "reflectance_below_the_gap": 0.079, "electronic_polarisability_Å3_per_formula_unit": 31.0, "static_permittivity_tensor": [[8.41, 0, 0], [0, 9.02, 0], [0, 0, 9.15]], "electronic_permittivity_tensor": [[3.12, 0, 0], [0, 3.23, 0], [0, 0, 3.2]], "born_charges_e": [{"site": "Sc", "mean": 5.34, "tensor": [[5.19, 0.07, -0.61], [-0.1, 5.46, -0.2], [-0.24, 0.69, 5.38]]}, {"site": "Mo1", "mean": 4.16, "tensor": [[3.43, 0, 0.27], [0, 4.57, 0], [0.09, 0, 4.48]]}, {"site": "Mo2", "mean": 4.27, "tensor": [[4.43, -0.23, 0.76], [0, 4.22, 0.33], [0.08, 0.51, 4.15]]}, {"site": "O1", "mean": -1.83, "tensor": [[-3.39, -1.15, 0.64], [-1.2, -1.25, 0.23], [0.54, 0.24, -0.85]]}, {"site": "O2", "mean": -2.01, "tensor": [[-1.28, -0.79, -0.93], [-0.99, -2.02, -1.65], [-1.21, -1.68, -2.73]]}, {"site": "O3", "mean": -1.83, "tensor": [[-1.53, -0.98, 0.76], [-1.17, -2.31, 1.2], [0.89, 1.15, -1.67]]}, {"site": "O4", "mean": -2.0, "tensor": [[-0.74, -0.4, 0.22], [-0.24, -4.1, 1.2], [0.12, 1.16, -1.15]]}, {"site": "O5", "mean": -1.91, "tensor": [[-0.81, -0.18, -0.17], [-0.07, -1.06, -0.97], [0.03, -1.07, -3.85]]}, {"site": "O6", "mean": -2.11, "tensor": [[-3.59, 1.36, -1.63], [1.11, -1.22, 0.6], [-1.39, 0.71, -1.52]]}], "infrared_active_frequencies_cm-1": [54, 62, 65, 76, 81, 84, 88, 94, 96, 110, 116, 128, 135, 148, 155, 161, 161, 172, 173, 175, 191, 205, 209, 213, 220, 240, 248, 248, 262, 271, 273, 278, 279, 280, 289, 293, 293, 300, 301, 302, 315, 316, 323, 330, 335, 336, 348, 354, 356, 364, 375, 379, 381, 398, 399, 411, 814, 817, 820, 822, 825, 826, 828, 830, 830, 837, 837, 974, 977, 981, 982, 990, 1007, 1007], "permittivity_that_each_adds": [0.03, 0.15, 0.0, 0.02, 0.0, 0.01, 0.0, 0.0, 0.01, 0.05, 0.06, 0.02, 0.12, 0.02, 0.01, 0.06, 0.04, 0.02, 0.02, 0.01, 0.07, 0.1, 0.0, 0.05, 0.08, 0.05, 0.1, 0.0, 0.16, 0.03, 0.14, 0.9, 0.47, 0.09, 0.01, 0.11, 0.59, 0.0, 0.02, 0.0, 0.0, 0.0, 0.42, 0.0, 0.0, 0.1, 0.12, 0.05, 0.03, 0.01, 0.0, 0.01, 0.0, 0.08, 0.02, 0.01, 0.16, 0.0, 0.03, 0.15, 0.25, 0.24, 0.18, 0.07, 0.05, 0.01, 0.0, 0.0, 0.0, 0.0, 0.0, 0.01, 0.0, 0.0], "other_optical_frequencies_cm-1": [27, 42, 49, 51, 56, 57, 61, 62, 66, 71, 71, 77, 83, 86, 88, 93, 94, 97, 102, 104, 105, 105, 108, 110, 112, 115, 118, 124, 131, 136, 138, 142, 150, 156, 160, 169, 172, 187, 199, 201, 209, 209, 216, 218, 243, 245, 247, 257, 258, 258, 265, 266, 269, 273, 275, 280, 282, 284, 285, 287, 299, 303, 303, 311, 311, 314, 316, 320, 323, 324, 324, 326, 326, 327, 331, 332, 334, 336, 338, 340, 343, 346, 346, 358, 359, 361, 362, 362, 365, 367, 372, 385, 386, 387, 396, 405, 418, 815, 816, 817, 818, 819, 823, 823, 824, 828, 831, 831, 831, 831, 835, 836, 836, 837, 841, 958, 965, 971, 976, 981, 981, 983, 998, 999, 1000, 1004, 1005], "highest_polar_longitudinal_frequency_cm-1": 1008}, "structure": {"cell": {"a": 13.296, "b": 9.591, "c": 9.686}, "sites": [["Sc", "8d", 0.119, 0.2492, 0.0349], ["Mo", "4c", 0, 0.9753, 0.25], ["Mo", "8d", 0.1447, 0.3968, 0.3804], ["O", "8d", 0.0275, 0.3231, 0.4225], ["O", "8d", 0.0592, 0.13, 0.8749], ["O", "8d", 0.0909, 0.0824, 0.1706], ["O", "8d", 0.1402, 0.4216, 0.9074], ["O", "8d", 0.1709, 0.3638, 0.2049], ["O", "8d", 0.2386, 0.3226, 0.4859]], "relaxed_in": "r²SCAN", "starting_structure": "a calculated one from the Materials Project"}, "ground_state": {"method": "r²SCAN", "program": "dft", "energy_above_hull_meV_per_atom": 0, "magnetic_order": "none"}, "notes_on_the_results": {"notes": ["Of the 5.68 that the ions add to the mean permittivity, 0.90 comes from the vibration at 278 cm⁻¹ (kinetic energy 67% Sc and 25% O), 0.59 from that at 293 cm⁻¹ (65% O and 33% Sc) and 0.47 from that at 279 cm⁻¹ (56% O and 35% Sc). The lowest vibration that adds 0.1 or more is at 62 cm⁻¹ (50% Mo and 40% O), and adds 0.15. The polar vibrations' mean frequency, weighted by what each adds and taken over inverse squares, is 215 cm⁻¹. That leaves out those under 62 cm⁻¹, which together add only 0.03.", "The lowest optical vibration's kinetic energy is 87% O and 12% Mo, and the highest one's 85% O and 15% Mo.", "The lowest vibration at Γ, at 27 cm⁻¹, is too near zero to tell whether the crystal would distort.", "The structure's symmetry forbids piezoelectricity."]}, "run_times": {"this_property": ["r²SCAN DFPT Γ-point phonons, permittivity and Born charges with their ground state (68 atoms, 8 k-points, further k-points of its own for the field's response): 12 s on one H100 GPU."]}}